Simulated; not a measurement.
{"formula": "Na6Au7Cd16", "space_group": "Fm-3m", "property": "orbital make-up of the electronic states", "method": {"name": "r²SCAN, with Löwdin's projections of the states", "program": "our DFT code", "known_error": "In our tests on 61 crystals, our DFT code and VASP agreed within 0.05 eV on a centre and 1 point on a share nine times in ten, but another choice of orbitals often changes a share by 10 to 60% of itself, and typically moves a centre by 0.1 eV, or by 0.3 for an early metal's d and 0.7 for a metal's p."}, "notes": ["Our DFT code projects the states on free atoms' orbitals, made orthogonal by Löwdin's method, and our own script averages over energy, so counts and shares are approximate.", "A shell's centre is the mean energy of the middle 80% of its filled states, over all its element's atoms, and its marks are the means around their 10% and 90% points. Its count includes its share of the bonds, so a formally empty shell has one too.", "In our tests against measurement (in arXiv:1505.05245 and arXiv:2007.11150), r²SCAN put the d states of Zn and Cd 1.6 to 3.2 eV too high.", "Energies are from the Fermi level, and states are counted down to −12 eV, or −17 for Cd 4d. A shell may have gaps between its marks, so its centre is a mean and needn't be a level. Weight in a distant band can pull a mark far out, and the centre too.", "Densities of states are of both spins, and are converged to about 5%, except beside narrow peaks and in dips. Those at the Fermi level are averaged over about 0.1 eV, so beside a steep edge they take in its tail.", "These states are calculated without spin–orbit coupling, which would split Au 5d."], "caution": "Some of these results are doubtful; see the notes after them.", "values": {"filled_shells": {"Au 5d": {"electrons_per_atom": 9.8, "centre_eV": -4.75, "lower_mark_eV": -5.7, "upper_mark_eV": -4.2}, "Cd 4d": {"electrons_per_atom": 10.0, "centre_eV": -9.29, "lower_mark_eV": -9.7, "upper_mark_eV": -8.9}}, "states_at_the_fermi_level_per_eV_per_atom": 0.35, "mean_states_per_eV_per_atom_in_ranges_from_the_fermi_level": {"−1.5 to 0 eV": 0.29, "−0.3 to 0 eV": 0.28, "0 to 0.3 eV": 0.3, "0 to 1.5 eV": 0.28}, "shares_at_the_fermi_level_percent": {"Au 5d": 4, "Cd 4d": 1, "the rest": 96}, "states_at_the_fermi_level_per_eV_per_atom_of_its_element": {"Au 5d": 0.053, "Cd 4d": 0.005}}, "structure": {"cell": {"a": 13.64}, "sites": [["Na", "24e", 0.2891, 0, 0], ["Au", "4a", 0, 0, 0], ["Au", "24d", 0, 0.25, 0.25], ["Cd", "32f", 0.1191, 0.1191, 0.1191], ["Cd", "32f", 0.3364, 0.3364, 0.3364]], "relaxed_in": "r²SCAN", "starting_structure": "a measured one from the Crystallography Open Database"}, "ground_state": {"method": "r²SCAN", "program": "our DFT code", "energy_above_hull_meV_per_atom": 0, "magnetic_order": "none"}, "notes_on_the_results": {"notes": ["Within 1.5 eV of the Fermi level the density of states, per eV and atom and averaged over about 0.1 eV, is highest (0.39) at −0.35 eV. Within 1.5 eV of the Fermi level it is lowest (0.20) at −1.35 eV.", "The rest of the states lies in shells that aren't named, such as most elements' outer s, or in no orbital, as between the atoms. At the Fermi level it is so large that the named shells are a poor description. Most metals' empty p shells aren't projected on, so their neighbours' counts and shares take in part of that weight."]}, "run_times": {"this_property": ["Our DFT code, r²SCAN single point with density of states (29 atoms, 5×5×5 k-mesh, 9×9×9 k-mesh for the density of states): 1.7 min on 16 vCPUs (Intel Xeon)."]}}